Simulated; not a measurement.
{"material": "amorphous Ta₀.₇Er₀.₃O₂.₂ on 4H-SiC", "family": "amorphous insulators on GaN and silicon carbide", "design": {"channel": "4H-SiC", "host": "Ta", "guest": "Er", "share": 0.3, "nitrogen": 0}, "what": "one cell of amorphous Ta₀.₇Er₀.₃O₂.₂", "formula": "Er9Ta21O66", "method": "Quenched from the melt with the learned potential PET-MAD, which also gave the vibrations, and relaxed with its cell in r²SCAN (our DFT code). The gap with vibrations is from one snapshot, so its difference from the gap at rest is noisy. A gap is at Γ. It passes over one filled level for every 20 anions, and up to as many empty ones that are spread over fewer than ten atoms. The optical permittivity is from r²SCAN in VASP.", "check_against_measurements": {"summary": "Barriers for holes were compared with 18 photoemission values from three groups, mostly of simple oxides on GaN. A change of insulator within one group's values was 0.63 eV off, against 1.03 eV for predicting no change, but among the metal oxides alone it was hardly better than predicting no change. Barriers for electrons failed the same check (1.6 eV off, no better than no change), and oxynitrides, the interface's own dipole and the other properties are unchecked.", "properties": {"barrier for holes": {"bar": "missed, with an error in a change of 0.63 eV, where 0.5 was allowed and predicting no change gives 1.03", "least_change_taken_as_resolved": "0.65 eV"}}, "failed": {"barrier for electrons": "an error in a change of 1.63 eV, against a bar of 0.50 and 1.60 for predicting no change"}}, "known_limit": "Against 12 measured cases on GaN and SiC, ten of this method's conduction edges were within about 0.8 eV, as often high as low. MgO's was about 3 eV too low, and that of an oxide of Al and Ti 1.5 eV too high. So a change in the barrier for electrons between insulators was no better than predicting none. Where our DFT code holds a lanthanide's 4f shell in the core, it uses pslibrary's PAW files with an added f projector. That projector was set by agreement with VASP, so a repeat in VASP isn't wholly independent.", "caveats": ["The learned potential treated Er as Y. DFT has Er with its 4f shell in the core, so the edges leave out any 4f levels.", "By our own rule, a cell is partly crystallised if its cations' strongest Bragg peak is over half a perfect crystal's. Glassy ones have 0.15 to 0.4 of it, and some lie between.", "The hybrid's gaps of these glasses can miss those of real films by about 2 eV either way. Silica's is 9.9 eV against a measured 8.9 (Afanas'ev and Stesmans, 2000), and MgO's barriers on GaN are 2.3 eV for holes and 0.1 for electrons, against a measured 1.2 and 2.8 (Supardan and colleagues, 2019)."], "quench_ps": 14.1, "partly_crystallised": false, "density_g_cm3": 7.58, "optical_permittivity_zz": 3.756, "gap_ev": {"r2scan": 4.092, "hse06": 5.183, "dielectric_dependent_pbe0": 6.109, "dielectric_dependent_pbe0_with_vibrations": 5.97}, "cations": {"Er": {"anions_around": 7.111, "median_bond_angstrom": 2.297}, "Ta": {"anions_around": 5.619, "median_bond_angstrom": 1.962}}, "largest_force_left_ev_angstrom": 0.058, "structure_from_learned_potential": {"lattice_angstrom": [[11.275, 0.0, 0.0], [0.0, 11.275, 0.0], [0.0, 0.0, 11.275]], "sites_fractional": [["Ta", 0.3615, 0.7373, 0.7558], ["O", 0.5937, 0.6896, 0.3017], ["Ta", 0.6756, 0.4073, 0.7966], ["O", 0.1912, 0.1893, 0.1223], ["O", 0.5771, 0.3704, 0.1586], ["O", 0.6649, 0.8188, 0.9489], ["Ta", 0.4678, 0.2553, 0.15], ["Er", 0.0048, 0.1206, 0.5703], ["Ta", 0.9881, 0.4638, 0.6623], ["Ta", 0.8611, 0.2914, 0.2989], ["Ta", 0.3251, 0.7105, 0.0924], ["Ta", 0.3054, 0.1264, 0.4039], ["Ta", 0.5338, 0.9317, 0.559], ["O", 0.8965, 0.4307, 0.379], ["O", 0.0986, 0.0611, 0.7362], ["O", 0.8951, 0.7038, 0.9968], ["O", 0.9772, 0.5777, 0.5452], ["O", 0.8171, 0.1143, 0.2206], ["Er", 0.7574, 0.6385, 0.6119], ["O", 0.1258, 0.5067, 0.3285], ["O", 0.4578, 0.4776, 0.4349], ["O", 0.4371, 0.5823, 0.0376], ["O", 0.9505, 0.9626, 0.4662], ["O", 0.8633, 0.0759, 0.7264], ["O", 0.0336, 0.3193, 0.1911], ["O", 0.0856, 0.5341, 0.7738], ["Ta", 0.0006, 0.0254, 0.8677], ["O", 0.4498, 0.1762, 0.3117], ["O", 0.9663, 0.1688, 0.3748], ["Ta", 0.4443, 0.4808, 0.5938], ["O", 0.6036, 0.5084, 0.6447], ["O", 0.0121, 0.4355, 0.9612], ["O", 0.3579, 0.3796, 0.2206], ["O", 0.1986, 0.4176, 0.069], ["O", 0.5038, 0.6922, 0.8125], ["Ta", 0.5778, 0.6683, 0.9794], ["O", 0.6655, 0.056, 0.5465], ["O", 0.3903, 0.8482, 0.6111], ["O", 0.2221, 0.2681, 0.3701], ["O", 0.2487, 0.6799, 0.8646], ["Ta", 0.362, 0.2967, 0.8364], ["O", 0.9918, 0.8633, 0.8365], ["O", 0.4054, 0.2665, 0.9967], ["O", 0.7885, 0.8985, 0.289], ["Er", 0.8255, 0.504, 0.0431], ["O", 0.5749, 0.9649, 0.7225], ["O", 0.5666, 0.9222, 0.3851], ["Er", 0.2869, 0.0223, 0.6856], ["O", 0.0356, 0.9606, 0.1981], ["O", 0.1252, 0.0101, 0.9761], ["Ta", 0.6881, 0.7897, 0.3757], ["O", 0.6513, 0.1056, 0.876], ["O", 0.3702, 0.0345, 0.0637], ["O", 0.9224, 0.5911, 0.1996], ["O", 0.2222, 0.8446, 0.1217], ["O", 0.1884, 0.2641, 0.883], ["O", 0.0234, 0.3134, 0.618], ["Ta", 0.9698, 0.5944, 0.3593], ["O", 0.3711, 0.3449, 0.6573], ["O", 0.6901, 0.2661, 0.69], ["O", 0.0415, 0.7382, 0.3308], ["O", 0.684, 0.5621, 0.8823], ["Ta", 0.086, 0.2829, 0.0143], ["O", 0.8001, 0.76, 0.7447], ["Ta", 0.1853, 0.379, 0.2452], ["Ta", 0.2206, 0.0191, 0.1195], ["O", 0.7598, 0.3414, 0.9197], ["O", 0.3899, 0.1363, 0.7953], ["Er", 0.0319, 0.7608, 0.1424], ["O", 0.4596, 0.8023, 0.0336], ["O", 0.1641, 0.6365, 0.0623], ["Er", 0.6367, 0.0983, 0.3224], ["O", 0.5907, 0.1324, 0.1276], ["Er", 0.498, 0.9767, 0.9238], ["Er", 0.7647, 0.1706, 0.031], ["O", 0.7211, 0.2606, 0.3769], ["O", 0.6627, 0.6051, 0.1044], ["Ta", 0.6994, 0.1029, 0.7134], ["O", 0.3449, 0.8932, 0.8246], ["O", 0.5211, 0.3711, 0.8334], ["O", 0.4195, 0.0613, 0.5246], ["O", 0.8469, 0.9802, 0.9554], ["O", 0.9603, 0.1814, 0.9611], ["O", 0.1932, 0.0912, 0.5257], ["Ta", 0.8315, 0.8161, 0.8948], ["O", 0.3522, 0.6647, 0.241], ["O", 0.635, 0.7835, 0.5439], ["O", 0.256, 0.0201, 0.2928], ["Ta", 0.1682, 0.5276, 0.9268], ["Ta", 0.9261, 0.0078, 0.3116], ["Er", 0.4979, 0.529, 0.2419], ["O", 0.8124, 0.3373, 0.145], ["O", 0.3004, 0.4593, 0.8617], ["O", 0.8296, 0.4738, 0.7107], ["O", 0.3492, 0.6114, 0.6332], ["O", 0.8114, 0.6778, 0.4231]]}, "structure_after_r2scan": {"lattice_angstrom": [[11.213, -0.005, 0.351], [-0.005, 11.278, -0.147], [0.351, -0.147, 11.031]], "sites_fractional": [["Ta", 0.3653, 0.7394, 0.7518], ["O", 0.6217, 0.6695, 0.3087], ["Ta", 0.6819, 0.4091, 0.7854], ["O", 0.2207, 0.1992, 0.1379], ["O", 0.5712, 0.3756, 0.1396], ["O", 0.6622, 0.8209, 0.958], ["Ta", 0.4601, 0.261, 0.1407], ["Er", 0.0005, 0.1134, 0.5767], ["Ta", 0.9946, 0.4621, 0.6571], ["Ta", 0.8576, 0.2929, 0.3128], ["Ta", 0.3117, 0.7081, 0.0781], ["Ta", 0.3021, 0.1307, 0.4078], ["Ta", 0.5429, 0.9328, 0.5538], ["O", 0.8992, 0.4296, 0.391], ["O", 0.0863, 0.0288, 0.7414], ["O", 0.8805, 0.6901, 0.0052], ["O", 0.0329, 0.5636, 0.5345], ["O", 0.7974, 0.0997, 0.2336], ["Er", 0.7316, 0.6576, 0.6503], ["O", 0.125, 0.5039, 0.3124], ["O", 0.4641, 0.4798, 0.4176], ["O", 0.4327, 0.5789, 0.0216], ["O", 0.9193, 0.963, 0.4729], ["O", 0.861, 0.0716, 0.7305], ["O", 0.0307, 0.2977, 0.1925], ["O", 0.0726, 0.5367, 0.7836], ["Ta", 0.9888, 0.0332, 0.8861], ["O", 0.4391, 0.1977, 0.3146], ["O", 0.9532, 0.1669, 0.3862], ["Ta", 0.4497, 0.4779, 0.58], ["O", 0.6048, 0.5055, 0.6306], ["O", 0.0104, 0.4176, 0.9686], ["O", 0.3536, 0.3904, 0.2176], ["O", 0.1968, 0.4043, 0.0606], ["O", 0.5175, 0.7143, 0.7917], ["Ta", 0.5736, 0.6658, 0.9668], ["O", 0.6563, 0.0713, 0.5467], ["O", 0.3929, 0.8529, 0.6062], ["O", 0.2115, 0.2704, 0.3829], ["O", 0.2653, 0.6727, 0.877], ["Ta", 0.3667, 0.2936, 0.821], ["O", 0.0041, 0.8719, 0.9336], ["O", 0.4115, 0.2623, 0.9813], ["O", 0.8324, 0.8514, 0.2623], ["Er", 0.8314, 0.4981, 0.0574], ["O", 0.5845, 0.9581, 0.721], ["O", 0.6104, 0.9207, 0.3791], ["Er", 0.2819, 0.0147, 0.687], ["O", 0.0431, 0.9723, 0.206], ["O", 0.1153, 0.069, 0.9952], ["Ta", 0.716, 0.7751, 0.3745], ["O", 0.6375, 0.1165, 0.8785], ["O", 0.3718, 0.0299, 0.0551], ["O", 0.9143, 0.5918, 0.2112], ["O", 0.2111, 0.8489, 0.1], ["O", 0.1955, 0.2512, 0.8717], ["O", 0.0188, 0.3033, 0.6295], ["Ta", 0.9791, 0.5981, 0.367], ["O", 0.3811, 0.3362, 0.6377], ["O", 0.711, 0.2669, 0.6856], ["O", 0.0525, 0.7376, 0.3264], ["O", 0.6819, 0.5799, 0.8478], ["Ta", 0.0947, 0.2618, 0.0161], ["O", 0.8341, 0.7784, 0.7556], ["Ta", 0.1846, 0.3653, 0.2455], ["Ta", 0.2215, 0.0212, 0.1241], ["O", 0.7495, 0.3586, 0.9236], ["O", 0.3956, 0.134, 0.77], ["Er", 0.0138, 0.7663, 0.1415], ["O", 0.4506, 0.7986, 0.0204], ["O", 0.148, 0.6306, 0.0656], ["Er", 0.6154, 0.1177, 0.3381], ["O", 0.5839, 0.139, 0.1368], ["Er", 0.5003, 0.9643, 0.9161], ["Er", 0.751, 0.1837, 0.0344], ["O", 0.7091, 0.2708, 0.3893], ["O", 0.654, 0.5986, 0.088], ["Ta", 0.6995, 0.104, 0.716], ["O", 0.338, 0.8954, 0.826], ["O", 0.5228, 0.378, 0.8186], ["O", 0.4245, 0.0544, 0.504], ["O", 0.8245, 0.9933, 0.9552], ["O", 0.9451, 0.1924, 0.9554], ["O", 0.1901, 0.0891, 0.5366], ["Ta", 0.8325, 0.8175, 0.9164], ["O", 0.3476, 0.6717, 0.229], ["O", 0.6374, 0.7855, 0.5457], ["O", 0.2615, 0.0194, 0.2939], ["Ta", 0.1589, 0.5161, 0.9292], ["Ta", 0.9136, 0.0058, 0.3132], ["Er", 0.4939, 0.539, 0.2293], ["O", 0.8085, 0.3341, 0.1564], ["O", 0.2908, 0.451, 0.8423], ["O", 0.8304, 0.4866, 0.6897], ["O", 0.3551, 0.6103, 0.6311], ["O", 0.8265, 0.6748, 0.4578]]}, "run_times": ["r²SCAN and HSE06 on the channel's crystal in our DFT code (8 atoms): 8 s on 16 vCPUs (Intel Xeon).", "melt, quench and vibrations of the glass with PET-MAD, 6 runs (96 atoms): 1,854 to 4,961 s each on 4 vCPUs (AMD EPYC).", "r²SCAN relaxation of the glass in our DFT code, 6 runs (96 atoms): 198 to 1,386 s each on 16 vCPUs (Intel Xeon).", "levels of the glass in our DFT code, once with HSE06 and twice with dielectric-dependent PBE0, 6 runs (96 atoms): 283 to 347 s each on 16 vCPUs (AMD EPYC, Intel Xeon).", "melt and quench of the insulator on the channel with PET-MAD, 10 runs (276 atoms): 1,160 to 1,744 s each on 16 vCPUs (AMD EPYC, Intel Xeon).", "r²SCAN relaxation of the stack in our DFT code, 10 runs (372 atoms): 290 to 573 s each on 16 vCPUs (Intel Xeon)."]}